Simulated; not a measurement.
{"formula": "ZrTi3Zn4", "space_group": "P4/mmm", "property": "electric field gradients and quadrupole couplings", "method": {"name": "r²SCAN", "program": "dft", "known_error": "In our tests on 74 crystals, none a known magnet or with a U, 83 quadrupole couplings lay typically 10% from the measured ones, but small ones can be far off, and in four salts with nearly degenerate d orbitals Fe's Mössbauer splittings were mostly 1.6 to 3 times too large."}, "notes": ["The gradients are for atoms at rest. Vzz is the tensor's principal value of largest size. A coupling is the size of eQVzz/h, for the isotope's tabulated quadrupole moment Q (Stone, IAEA, INDC(NDS)-0833, 2021). A site's number counts its element's sites in the structure's order.", "The gradients are those of the magnetic state, whose order, uneven filling of the orbitals or slight distortion can give a site a gradient or an asymmetry that the structure's symmetry forbids. Where it makes a site's atoms differ, the largest is given. An NQR line leaves out the hyperfine field of that order, which would split it."], "caution": "Some of these results are doubtful; see the notes after them.", "structure": {"cell": {"a": 4.492, "c": 6.373}, "sites": [["Zr", "1a", 0, 0, 0], ["Ti", "1b", 0, 0, 0.5], ["Ti", "1c", 0.5, 0.5, 0], ["Ti", "1d", 0.5, 0.5, 0.5], ["Zn", "4i", 0, 0.5, 0.2649]], "relaxed_in": "r²SCAN", "starting_structure": "a calculated one from the Alexandria database"}, "values": {"sites": {"Zr": {"Vzz_1e21_V_per_m2": -2.37, "asymmetry": 0.0, "isotope": "91Zr", "quadrupole_coupling_size_MHz": 10.1, "highest_NQR_line_MHz": 3.03}, "Ti1": {"Vzz_1e21_V_per_m2": -0.56, "asymmetry": 0.0, "isotope": "49Ti", "quadrupole_coupling_size_MHz": 3.32, "highest_NQR_line_MHz": 0.712}, "Ti2": {"Vzz_1e21_V_per_m2": 0.61, "asymmetry": 0.0, "isotope": "49Ti", "quadrupole_coupling_size_MHz": 3.64, "highest_NQR_line_MHz": 0.779}, "Ti3": {"Vzz_1e21_V_per_m2": 1.62, "asymmetry": 0.0, "isotope": "49Ti", "quadrupole_coupling_size_MHz": 9.69, "highest_NQR_line_MHz": 2.08}, "Zn": {"Vzz_1e21_V_per_m2": 0.37, "asymmetry": 0.29, "Vzz_axis": "at right angles to c", "isotope": "67Zn", "quadrupole_coupling_size_MHz": 1.1, "highest_NQR_line_MHz": 0.326}}}, "ground_state": {"method": "r²SCAN", "program": "dft", "energy_above_hull_meV_per_atom": 38, "magnetic_order": "antiferromagnetic"}, "notes_on_the_results": {"notes": ["At Zr, Ti1, Ti2 and Ti3, a coarser mesh of k-points may change the gradient by up to a quarter, or by 0.04 × 10²¹ V/m² where it is small.", "The remaining notes are on the crystal's structure and ground state.", "DFT often gives a metal weak moments that the real one lacks, so this one's may not be real."]}, "run_times": {"this_property": ["r²SCAN single point with electric field gradients, 2 runs (16 atoms, spin-polarised): 35 s (320 k-points) and 47 s (686 k-points) on 16 vCPUs (AMD EPYC)."]}}